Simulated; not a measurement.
{"formula": "Ba3BiP", "space_group": "P2_1/c", "property": "refractive index and optical absorption", "method": {"name": "r²SCAN+rVV10 by independent particles, moved to HSE06's gap, without excitons, local fields, phonons or spin–orbit coupling", "program": "dft", "known_error": "In our tests on 54 crystals with direct gaps over 1.2 eV, it missed the refractive index measured below the gap by 3% on average, while Abbe numbers were about a quarter too high, and absorption near the edge was often only half the measured."}, "notes": ["If p, d or f levels of Bi form a band edge, spin–orbit coupling mixes them, which can brighten a weak or forbidden transition, though not one that parity forbids, and can shrink the spread between polarisations.", "The onsets share the error of HSE06's gap. In our tests on 56 compounds of Tl, Pb or Bi, HSE06 without spin–orbit coupling missed the measured gap by 0.5 eV on average, and was usually too wide.", "The remaining notes are on the crystal's structure and ground state.", "With spin–orbit coupling a gap in r²SCAN+rVV10 is usually too narrow, so it needn't be nearer the real one than the gap without."], "caution": "Some of these results are doubtful; see the notes after them.", "values": {"refractive_index_at_long_wavelengths": 3.08, "electronic_permittivity": 9.51, "refractive_index_at_589_nm": 3.45, "refractive_index_at_589_nm_by_polarisation": {"at 41° from c": 3.16, "at 30° from a": 3.5, "along b": 3.67}, "birefringence_at_long_wavelengths": 0.207, "birefringence_at_589_nm": 0.51, "abbe_number": null, "onset_of_direct_absorption_at_1_per_μm_eV": 1.34, "onset_above_band_gap_eV": 0.23, "onset_of_direct_absorption_at_10_per_μm_eV": 1.63, "direct_absorption_at_589_nm_per_μm": 30, "efficiency_of_an_ideal_solar_cell_0.5_μm_thick_by_direct_absorption_percent": 26.7}, "structure": {"cell": {"a": 9.707, "b": 8.993, "c": 9.406, "beta": 100.88}, "sites": [["Ba", "4e", 0.0425, 0.0044, 0.2165], ["Ba", "4e", 0.2552, 0.6091, 0.0757], ["Ba", "4e", 0.3703, 0.2083, 0.9771], ["Bi", "4e", 0.4038, 0.5655, 0.7613], ["P", "4e", 0.0654, 0.2148, 0.5156]], "relaxed_in": "r²SCAN+rVV10", "starting_structure": "a calculated one from the Alexandria database"}, "ground_state": {"method": "r²SCAN+rVV10", "program": "dft", "energy_above_hull_meV_per_atom": 35, "magnetic_order": "none"}, "notes_on_the_results": {"notes": ["Every transition is moved up by 0.22 eV, which makes the least direct gap 1.17 eV, as in HSE06. The band gap in HSE06 is 1.11 eV, and without phonons nothing is absorbed between the two.", "The transition across r²SCAN+rVV10's least direct gap, at Γ, is weak: its Kane energy 2|p|²/m is 0.30 eV, as a mean over polarisations. The first transition at that point whose mean Kane energy is 1 eV or more lies 0.27 eV higher.", "Some polarisation reaches 1 per μm at 1.32 eV, and at 1.41 eV all of them do, a spread of 0.09 eV. The first polarisation lies at 46° from c and the last at 24° from a, 79° apart.", "Up to 8 eV, the mean ε₂, smoothed by 0.1 eV, has a peak of 9.9 at 2.2 eV.", "Light of 589 nm lies above the direct gap, so the index there is the real part of a complex one, which we haven't tested and which can change fast with the wavelength. The mean index doesn't rise from 656 nm to 486, where it is 3.87 and 2.94, so it has no Abbe number.", "Sunlight (AM1.5G) offers 44.0 mA/cm² above the band gap of 1.11 eV, of which a film 500 nm thick on a mirror, with no reflection at its front, absorbs 35.7 by direct transitions. With only the radiative loss of a perfect absorber with that gap, a film's efficiency would be 26.7%.", "Spin–orbit coupling, which is left out, narrows the least direct gap by 0.17 eV, and may move the onsets by as much.", "The remaining notes are on the crystal's structure and ground state.", "The crystal lies 35 meV per atom above another structure of this formula, one built by analogy with a form of Ca₃BiP, in space group Pnma.", "Spin–orbit coupling narrows the gap in r²SCAN+rVV10 little, if at all. In our tests on such compounds of Pb, Bi or Po, that gap was typically 20 to 30% narrower than HSE06's, which may itself be too wide."]}, "run_times": {"this_property": ["HSE06 single point with band energies (20 atoms, 12 k-points, bands at 9 k-points): 38 s on 32 vCPUs (AMD EPYC).", "r²SCAN+rVV10 single point with independent-particle optics (20 atoms, 40 k-points, 294 bands, k·p interpolation between the k-points): 66 s on 16 vCPUs (AMD EPYC).", "r²SCAN+rVV10 single point with independent-particle optics (20 atoms, 40 k-points, 1 k-point for the optics, 96 empty bands): 43 s on 16 vCPUs (AMD EPYC).", "Together these used 49 vCPU-minutes."]}}